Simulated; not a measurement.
{"formula": "FrLiF2", "space_group": "C2/c", "property": "band gap", "method": {"name": "HSE06, without phonons or spin–orbit coupling, but for the values that name the coupling", "program": "dft"}, "notes": ["HSE06's band edges were sought on its k-mesh, at points where the ground state's bands lie at or near their edges, and where its own levels pointed to a narrower gap. So a place that symmetry doesn't fix is usually taken from those bands, and is only rough.", "The change that spin–orbit coupling makes to the gap is from HSE06 made self-consistent with it.", "Coordinates of k are in the reciprocal axes of the conventional cell.", "The remaining notes are on the crystal's structure and ground state.", "Nearly all the compounds of Fr from which the hull is built are copies of like elements' compounds, so a missing competing phase is likelier than usual."], "values": {"band_gap_eV": 7.63, "gap_type": "indirect", "valence_top_at": "near k = (0.17, 1, 0.03)", "conduction_bottom_at": "Γ", "least_direct_gap_eV": 7.67, "least_direct_gap_at": "Γ", "band_gap_with_spin_orbit_eV": 7.36, "gap_type_with_spin_orbit": "direct, or nearly so", "least_direct_gap_with_spin_orbit_eV": 7.36}, "structure": {"cell": {"a": 6.103, "b": 11.933, "c": 8.248, "beta": 91.46}, "sites": [["Fr", "8f", 0.2455, 0.093, 0.4301], ["Li", "8f", 0.2487, 0.2031, 0.8616], ["F", "4e", 0, 0.3269, 0.25], ["F", "4e", 0, 0.8448, 0.25], ["F", "8f", 0.2401, 0.3551, 0.928]], "relaxed_in": "r²SCAN", "starting_structure": "a guess, made by putting other elements into another crystal's structure, with its cell estimated from like compounds, by learned potentials and a fit to DFT's volumes"}, "ground_state": {"method": "r²SCAN", "program": "dft", "energy_above_hull_meV_per_atom": 0, "band_gap_eV": 6.54, "band_gap_with_spin_orbit_eV": 6.4, "magnetic_order": "none"}, "notes_on_the_results": {"on_the_method": {"known_error": "In our tests on 19 halides to which it gave over 6 eV, HSE06 was 2 eV narrower than the measured gap on average."}}, "run_times": {"this_property": ["HSE06 single point with band energies, 2 runs (16 atoms): 13 s (18 k-points, bands at 1 k-point) and 28 s (3×3×3 k-mesh, bands at 8 k-points) on 16 vCPUs (Intel Xeon).", "HSE06+SOC single point with band energies (16 atoms, 18 k-points, bands at 1 k-point): 12 min on 32 vCPUs (Intel Xeon).", "Together these used 6.7 vCPU-hours."]}}